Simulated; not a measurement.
{"material": "amorphous Al₀.₅Ba₀.₅O₀.₇₆N₀.₃₃ on GaN", "family": "amorphous insulators on GaN and silicon carbide", "design": {"channel": "GaN", "host": "Ba", "guest": "Al", "share": 0.5, "nitrogen": 0.3}, "what": "one periodic stack of amorphous Al₀.₅Ba₀.₅O₀.₇₆N₀.₃₃ and GaN(0001), with two interfaces", "formula": "Al28Ba28Ga120H18N140O49", "method": "Quenched from the melt with the learned potential PET-MAD, and partly relaxed in r²SCAN with the channel's inner planes held. The barriers use this stack's line-up, HSE06 edges for the channel, and dielectric-dependent PBE0 edges for the vibrating glass. The channel is two mirrored halves, whose backs are capped with hydrogen and face each other across a gap.", "check_against_measurements": {"summary": "Barriers for holes were compared with 18 photoemission values from three groups, mostly of simple oxides on GaN. A change of insulator within one group's values was 0.63 eV off, against 1.03 eV for predicting no change, but among the metal oxides alone it was hardly better than predicting no change. Barriers for electrons failed the same check (1.6 eV off, no better than no change), and oxynitrides, the interface's own dipole and the other properties are unchecked.", "properties": {"barrier for holes": {"bar": "missed, with an error in a change of 0.63 eV, where 0.5 was allowed and predicting no change gives 1.03", "least_change_taken_as_resolved": "0.65 eV"}}, "failed": {"barrier for electrons": "an error in a change of 1.63 eV, against a bar of 0.50 and 1.60 for predicting no change"}}, "known_limit": "Against 12 measured cases on GaN and SiC, ten of this method's conduction edges were within about 0.8 eV, as often high as low. MgO's was about 3 eV too low, and that of an oxide of Al and Ti 1.5 eV too high. So a change in the barrier for electrons between insulators was no better than predicting none.", "caveats": ["By our own rule, a cell is partly crystallised if its cations' strongest Bragg peak is over half a perfect crystal's. Glassy ones have 0.15 to 0.4 of it, and some lie between.", "The hybrid's gaps of these glasses can miss those of real films by about 2 eV either way. Silica's is 9.9 eV against a measured 8.9 (Afanas'ev and Stesmans, 2000), and MgO's barriers on GaN are 2.3 eV for holes and 0.1 for electrons, against a measured 1.2 and 2.8 (Supardan and colleagues, 2019)."], "against_photoemission": "This very pair wasn't compared. In the check's Al₂O₃ on GaN, the insulator's conduction edge over the channel's valence edge is 0.13 eV above the median of 3 series of measurements (whose values span 0.8 eV), and the barrier for holes is within 0.1 eV of the median of 2 series of measurements (whose values span 0.8 eV). In the check's Al₀.₆₄Ti₀.₃₆O₁.₆₈ on GaN, the insulator's conduction edge over the channel's valence edge is 1.55 eV above one group's measured value, and the barrier for holes is 0.66 eV above one group's measured value. Nitrogen moves the valence edge, and this design may miss by another amount.", "quench_ps": 13.8, "partly_crystallised": false, "strongest_bragg_peak_of_the_cations": 0.202, "barriers_ev": {"electrons": 2.235, "holes": -2.003}, "r2scan_gap_at_one_k_point_ev": 0.051, "largest_force_left_ev_angstrom": 0.105, "structure_from_learned_potential": {"lattice_angstrom": [[9.567, 5.524, 0.0], [-9.567, 5.524, 0.0], [0.0, 0.0, 52.014]], "sites_fractional": [["Ga", 0.9993, 0.5036, 0.5384], ["Ga", 0.1631, 0.8333, 0.5287], ["Ga", 0.9992, 0.0015, 0.5435], ["Ga", 0.1652, 0.3344, 0.5417], ["Ga", 0.3347, 0.6684, 0.5388], ["Ga", 0.3307, 0.1567, 0.5414], ["Ga", 0.4978, 0.5104, 0.5344], ["Ga", 0.6646, 0.8319, 0.5445], ["Ga", 0.5143, 0.0015, 0.5406], ["Ga", 0.6811, 0.3378, 0.5386], ["Ga", 0.8342, 0.6715, 0.5403], ["Ga", 0.8335, 0.1648, 0.5327], ["N", 0.166, 0.6663, 0.526], ["N", 0.3387, 0.9975, 0.5273], ["N", 0.1682, 0.1674, 0.5292], ["N", 0.3257, 0.4971, 0.5256], ["N", 0.5042, 0.8327, 0.5272], ["N", 0.504, 0.3369, 0.5288], ["N", 0.6711, 0.6737, 0.5272], ["N", 0.8297, 0.9959, 0.5281], ["N", 0.6698, 0.1709, 0.5254], ["N", 0.8375, 0.5078, 0.5266], ["N", 0.9972, 0.8361, 0.5264], ["N", 0.9997, 0.3357, 0.527], ["Ga", 0.1673, 0.664, 0.4879], ["Ga", 0.3376, 0.0033, 0.4886], ["Ga", 0.1665, 0.1667, 0.4908], ["Ga", 0.3311, 0.499, 0.4886], ["Ga", 0.5018, 0.8333, 0.49], ["Ga", 0.5003, 0.3332, 0.4898], ["Ga", 0.6684, 0.6695, 0.4894], ["Ga", 0.8321, 0.9964, 0.4897], ["Ga", 0.6658, 0.167, 0.4881], ["Ga", 0.8338, 0.5015, 0.4891], ["Ga", 0.996, 0.8338, 0.4884], ["Ga", 0.0018, 0.3347, 0.4887], ["N", 0.0, 0.5, 0.4772], ["N", 0.1667, 0.8333, 0.4772], ["N", 0.0, 0.0, 0.4772], ["N", 0.1667, 0.3333, 0.4772], ["N", 0.3333, 0.6667, 0.4772], ["N", 0.3333, 0.1667, 0.4772], ["N", 0.5, 0.5, 0.4772], ["N", 0.6667, 0.8333, 0.4772], ["N", 0.5, 0.0, 0.4772], ["N", 0.6667, 0.3333, 0.4772], ["N", 0.8333, 0.6667, 0.4772], ["N", 0.8333, 0.1667, 0.4772], ["Ga", 0.0, 0.5, 0.4396], ["Ga", 0.1667, 0.8333, 0.4396], ["Ga", 0.0, 0.0, 0.4396], ["Ga", 0.1667, 0.3333, 0.4396], ["Ga", 0.3333, 0.6667, 0.4396], ["Ga", 0.3333, 0.1667, 0.4396], ["Ga", 0.5, 0.5, 0.4396], ["Ga", 0.6667, 0.8333, 0.4396], ["Ga", 0.5, 0.0, 0.4396], ["Ga", 0.6667, 0.3333, 0.4396], ["Ga", 0.8333, 0.6667, 0.4396], ["Ga", 0.8333, 0.1667, 0.4396], ["N", 0.1667, 0.6667, 0.4273], ["N", 0.3333, 1.0, 0.4273], ["N", 0.1667, 0.1667, 0.4273], ["N", 0.3333, 0.5, 0.4273], ["N", 0.5, 0.8333, 0.4273], ["N", 0.5, 0.3333, 0.4273], ["N", 0.6667, 0.6667, 0.4273], ["N", 0.8333, 1.0, 0.4273], ["N", 0.6667, 0.1667, 0.4273], ["N", 0.8333, 0.5, 0.4273], ["N", 0.0, 0.8333, 0.4273], ["N", 1.0, 0.3333, 0.4273], ["Ga", 0.1667, 0.6667, 0.3896], ["Ga", 0.3333, 1.0, 0.3896], ["Ga", 0.1667, 0.1667, 0.3896], ["Ga", 0.3333, 0.5, 0.3896], ["Ga", 0.5, 0.8333, 0.3896], ["Ga", 0.5, 0.3333, 0.3896], ["Ga", 0.6667, 0.6667, 0.3896], ["Ga", 0.8333, 1.0, 0.3896], ["Ga", 0.6667, 0.1667, 0.3896], ["Ga", 0.8333, 0.5, 0.3896], ["Ga", 0.0, 0.8333, 0.3896], ["Ga", 1.0, 0.3333, 0.3896], ["N", 0.0, 0.5, 0.3773], ["N", 0.1667, 0.8333, 0.3773], ["N", 0.0, 0.0, 0.3773], ["N", 0.1667, 0.3333, 0.3773], ["N", 0.3333, 0.6667, 0.3773], ["N", 0.3333, 0.1667, 0.3773], ["N", 0.5, 0.5, 0.3773], ["N", 0.6667, 0.8333, 0.3773], ["N", 0.5, 0.0, 0.3773], ["N", 0.6667, 0.3333, 0.3773], ["N", 0.8333, 0.6667, 0.3773], ["N", 0.8333, 0.1667, 0.3773], ["Ga", 0.0, 0.5, 0.3397], ["Ga", 0.1667, 0.8333, 0.3397], ["Ga", 0.0, 0.0, 0.3397], ["Ga", 0.1667, 0.3333, 0.3397], ["Ga", 0.3333, 0.6667, 0.3397], ["Ga", 0.3333, 0.1667, 0.3397], ["Ga", 0.5, 0.5, 0.3397], ["Ga", 0.6667, 0.8333, 0.3397], ["Ga", 0.5, 0.0, 0.3397], ["Ga", 0.6667, 0.3333, 0.3397], ["Ga", 0.8333, 0.6667, 0.3397], ["Ga", 0.8333, 0.1667, 0.3397], ["N", 0.1667, 0.6667, 0.3274], ["N", 0.3333, 1.0, 0.3274], ["N", 0.1667, 0.1667, 0.3274], ["N", 0.3333, 0.5, 0.3274], ["N", 0.5, 0.8333, 0.3274], ["N", 0.5, 0.3333, 0.3274], ["N", 0.6667, 0.6667, 0.3274], ["N", 0.8333, 1.0, 0.3274], ["N", 0.6667, 0.1667, 0.3274], ["N", 0.8333, 0.5, 0.3274], ["N", 0.0, 0.8333, 0.3274], ["N", 1.0, 0.3333, 0.3274], ["H", 0.3333, 1.0, 0.3078], ["H", 0.1667, 0.1667, 0.3078], ["H", 0.3333, 0.5, 0.3078], ["H", 0.5, 0.8333, 0.3078], ["H", 0.6667, 0.6667, 0.3078], ["H", 0.6667, 0.1667, 0.3078], ["H", 0.8333, 0.5, 0.3078], ["H", 0.0, 0.8333, 0.3078], ["H", 1.0, 0.3333, 0.3078], ["Ga", 0.9985, 0.4973, 0.9981], ["Ga", 0.1709, 0.8388, 0.9994], ["Ga", 0.995, 0.9944, 0.0069], ["Ga", 0.1609, 0.3254, 0.9976], ["Ga", 0.3347, 0.6694, 0.0099], ["Ga", 0.3338, 0.1661, 0.0076], ["Ga", 0.5, 0.4992, 0.997], ["Ga", 0.6594, 0.8237, 0.9996], ["Ga", 0.5032, 0.0026, 0.0006], ["Ga", 0.6683, 0.3337, 0.9985], ["Ga", 0.8286, 0.6606, 0.9987], ["Ga", 0.8298, 0.1615, 0.9997], ["N", 0.1656, 0.6696, 0.0123], ["N", 0.3363, 0.0005, 0.0134], ["N", 0.1637, 0.1623, 0.0131], ["N", 0.3319, 0.4973, 0.011], ["N", 0.5011, 0.8374, 0.0143], ["N", 0.4995, 0.3345, 0.012], ["N", 0.6631, 0.6611, 0.0121], ["N", 0.828, 0.9926, 0.0128], ["N", 0.6664, 0.1685, 0.0124], ["N", 0.8341, 0.4986, 0.0121], ["N", 0.9986, 0.8281, 0.0115], ["N", 0.9987, 0.3289, 0.0114], ["Ga", 0.163, 0.6661, 0.0507], ["Ga", 0.3341, 0.9981, 0.0512], ["Ga", 0.1659, 0.1677, 0.0516], ["Ga", 0.3338, 0.4964, 0.0502], ["Ga", 0.503, 0.8366, 0.0516], ["Ga", 0.5035, 0.3364, 0.0503], ["Ga", 0.6664, 0.6659, 0.0495], ["Ga", 0.8307, 0.9995, 0.0508], ["Ga", 0.6671, 0.1681, 0.0498], ["Ga", 0.8335, 0.4996, 0.0494], ["Ga", 0.999, 0.8301, 0.0504], ["Ga", 0.9996, 0.3331, 0.0491], ["N", 0.0, 0.5, 0.0622], ["N", 0.1667, 0.8333, 0.0622], ["N", 0.0, 0.0, 0.0622], ["N", 0.1667, 0.3333, 0.0622], ["N", 0.3333, 0.6667, 0.0622], ["N", 0.3333, 0.1667, 0.0622], ["N", 0.5, 0.5, 0.0622], ["N", 0.6667, 0.8333, 0.0622], ["N", 0.5, 0.0, 0.0622], ["N", 0.6667, 0.3333, 0.0622], ["N", 0.8333, 0.6667, 0.0622], ["N", 0.8333, 0.1667, 0.0622], ["Ga", 0.0, 0.5, 0.0999], ["Ga", 0.1667, 0.8333, 0.0999], ["Ga", 0.0, 0.0, 0.0999], ["Ga", 0.1667, 0.3333, 0.0999], ["Ga", 0.3333, 0.6667, 0.0999], ["Ga", 0.3333, 0.1667, 0.0999], ["Ga", 0.5, 0.5, 0.0999], ["Ga", 0.6667, 0.8333, 0.0999], ["Ga", 0.5, 0.0, 0.0999], ["Ga", 0.6667, 0.3333, 0.0999], ["Ga", 0.8333, 0.6667, 0.0999], ["Ga", 0.8333, 0.1667, 0.0999], ["N", 0.1667, 0.6667, 0.1122], ["N", 0.3333, 1.0, 0.1122], ["N", 0.1667, 0.1667, 0.1122], ["N", 0.3333, 0.5, 0.1122], ["N", 0.5, 0.8333, 0.1122], ["N", 0.5, 0.3333, 0.1122], ["N", 0.6667, 0.6667, 0.1122], ["N", 0.8333, 1.0, 0.1122], ["N", 0.6667, 0.1667, 0.1122], ["N", 0.8333, 0.5, 0.1122], ["N", 0.0, 0.8333, 0.1122], ["N", 1.0, 0.3333, 0.1122], ["Ga", 0.1667, 0.6667, 0.1498], ["Ga", 0.3333, 1.0, 0.1498], ["Ga", 0.1667, 0.1667, 0.1498], ["Ga", 0.3333, 0.5, 0.1498], ["Ga", 0.5, 0.8333, 0.1498], ["Ga", 0.5, 0.3333, 0.1498], ["Ga", 0.6667, 0.6667, 0.1498], ["Ga", 0.8333, 1.0, 0.1498], ["Ga", 0.6667, 0.1667, 0.1498], ["Ga", 0.8333, 0.5, 0.1498], ["Ga", 0.0, 0.8333, 0.1498], ["Ga", 1.0, 0.3333, 0.1498], ["N", 0.0, 0.5, 0.1621], ["N", 0.1667, 0.8333, 0.1621], ["N", 0.0, 0.0, 0.1621], ["N", 0.1667, 0.3333, 0.1621], ["N", 0.3333, 0.6667, 0.1621], ["N", 0.3333, 0.1667, 0.1621], ["N", 0.5, 0.5, 0.1621], ["N", 0.6667, 0.8333, 0.1621], ["N", 0.5, 0.0, 0.1621], ["N", 0.6667, 0.3333, 0.1621], ["N", 0.8333, 0.6667, 0.1621], ["N", 0.8333, 0.1667, 0.1621], ["Ga", 0.0, 0.5, 0.1997], ["Ga", 0.1667, 0.8333, 0.1997], ["Ga", 0.0, 0.0, 0.1997], ["Ga", 0.1667, 0.3333, 0.1997], ["Ga", 0.3333, 0.6667, 0.1997], ["Ga", 0.3333, 0.1667, 0.1997], ["Ga", 0.5, 0.5, 0.1997], ["Ga", 0.6667, 0.8333, 0.1997], ["Ga", 0.5, 0.0, 0.1997], ["Ga", 0.6667, 0.3333, 0.1997], ["Ga", 0.8333, 0.6667, 0.1997], ["Ga", 0.8333, 0.1667, 0.1997], ["N", 0.1667, 0.6667, 0.212], ["N", 0.3333, 1.0, 0.212], ["N", 0.1667, 0.1667, 0.212], ["N", 0.3333, 0.5, 0.212], ["N", 0.5, 0.8333, 0.212], ["N", 0.5, 0.3333, 0.212], ["N", 0.6667, 0.6667, 0.212], ["N", 0.8333, 1.0, 0.212], ["N", 0.6667, 0.1667, 0.212], ["N", 0.8333, 0.5, 0.212], ["N", 0.0, 0.8333, 0.212], ["N", 1.0, 0.3333, 0.212], ["H", 0.3333, 1.0, 0.2316], ["H", 0.1667, 0.1667, 0.2316], ["H", 0.3333, 0.5, 0.2316], ["H", 0.5, 0.8333, 0.2316], ["H", 0.6667, 0.6667, 0.2316], ["H", 0.6667, 0.1667, 0.2316], ["H", 0.8333, 0.5, 0.2316], ["H", 0.0, 0.8333, 0.2316], ["H", 1.0, 0.3333, 0.2316], ["N", 0.9071, 0.5553, 0.867], ["Al", 0.6487, 0.9665, 0.9521], ["Ba", 0.2661, 0.8675, 0.5864], ["O", 0.3144, 0.6525, 0.6636], ["Al", 0.6687, 0.5012, 0.9501], ["O", 0.3165, 0.7946, 0.9283], ["N", 0.0601, 0.6329, 0.7602], ["Ba", 0.479, 0.1756, 0.7959], ["O", 0.8113, 0.9966, 0.7837], ["N", 0.6795, 0.3585, 0.576], ["N", 0.0097, 0.1519, 0.645], ["O", 0.9757, 0.2637, 0.7021], ["O", 0.6277, 0.6295, 0.6877], ["Al", 0.6073, 0.4934, 0.8275], ["Al", 0.2195, 0.762, 0.7792], ["Ba", 0.3706, 0.8416, 0.8342], ["Al", 0.5883, 0.9184, 0.5996], ["O", 0.194, 0.7215, 0.7034], ["Ba", 0.8297, 0.2571, 0.8466], ["Ba", 0.5653, 0.3735, 0.6467], ["N", 0.6094, 0.5344, 0.8628], ["Ba", 0.2805, 0.5749, 0.9504], ["O", 0.0971, 0.217, 0.7611], ["O", 0.1831, 0.3075, 0.964], ["O", 0.2581, 0.9732, 0.6293], ["O", 0.7174, 0.9943, 0.6233], ["Ba", 0.5653, 0.6884, 0.8983], ["Al", 0.7577, 0.5623, 0.8834], ["O", 0.0668, 0.482, 0.9083], ["O", 0.4151, 0.5634, 0.6186], ["Al", 0.6639, 0.7929, 0.7028], ["Al", 0.171, 0.4176, 0.8934], ["Al", 0.4333, 0.9894, 0.6381], ["O", 0.0243, 0.5143, 0.9641], ["Ba", 0.1874, 0.3649, 0.6732], ["O", 0.7555, 0.9974, 0.8673], ["N", 0.5585, 0.0249, 0.5754], ["N", 0.9352, 0.2672, 0.7995], ["N", 0.3211, 0.6483, 0.5741], ["Al", 0.3601, 0.792, 0.6866], ["Al", 0.5548, 0.1716, 0.5916], ["Al", 0.8403, 0.8302, 0.5931], ["N", 0.1672, 0.8422, 0.8046], ["O", 0.4695, 0.9289, 0.88], ["O", 0.509, 0.4871, 0.9615], ["Al", 0.9464, 0.9668, 0.6537], ["Ba", 0.0199, 0.0679, 0.7186], ["Al", 0.3253, 0.653, 0.6301], ["Ba", 0.9379, 0.3533, 0.7446], ["N", 0.5303, 0.8489, 0.7042], ["O", 0.502, 0.9951, 0.9646], ["N", 0.3813, 0.9635, 0.6729], ["Ba", 0.5637, 0.8563, 0.757], ["N", 0.6877, 0.973, 0.9192], ["O", 0.6649, 0.351, 0.9636], ["Ba", 0.7579, 0.1038, 0.6747], ["Ba", 0.0183, 0.6939, 0.9335], ["Ba", 0.8232, 0.2996, 0.9317], ["O", 0.6207, 0.0593, 0.8141], ["O", 0.3314, 0.4926, 0.9096], ["Al", 0.9897, 0.1414, 0.7881], ["O", 0.7397, 0.6329, 0.8081], ["O", 0.8127, 0.6519, 0.9637], ["O", 0.316, 0.8726, 0.7517], ["Ba", 0.1773, 0.1577, 0.6073], ["Ba", 0.9189, 0.5466, 0.8101], ["O", 0.6921, 0.2021, 0.8881], ["Al", 0.0022, 0.7573, 0.8698], ["Ba", 0.879, 0.7106, 0.6998], ["Ba", 0.921, 0.8098, 0.7706], ["Al", 0.4669, 0.6275, 0.5868], ["O", 0.6878, 0.4936, 0.9163], ["N", 0.3892, 0.1742, 0.5768], ["O", 0.8398, 0.514, 0.623], ["N", 0.565, 0.1664, 0.6263], ["O", 0.7569, 0.8056, 0.7322], ["O", 0.155, 0.4855, 0.8626], ["Al", 0.8381, 0.516, 0.5899], ["Ba", 0.3206, 0.2722, 0.9312], ["O", 0.127, 0.2429, 0.8909], ["Ba", 0.2186, 0.279, 0.8421], ["O", 0.201, 0.8928, 0.9657], ["O", 0.0739, 0.9284, 0.6688], ["O", 0.4847, 0.4929, 0.5713], ["O", 0.6061, 0.8066, 0.9665], ["Al", 0.1427, 0.9659, 0.8237], ["O", 0.1275, 0.3452, 0.5765], ["N", 0.983, 0.9821, 0.578], ["O", 0.3419, 0.0333, 0.9179], ["O", 0.0714, 0.8655, 0.7303], ["O", 0.9966, 0.5173, 0.5749], ["O", 0.8789, 0.8358, 0.6268], ["O", 0.4351, 0.4212, 0.8128], ["O", 0.0633, 0.0627, 0.8088], ["Al", 0.749, 0.1267, 0.7891], ["O", 0.7946, 0.1154, 0.9663], ["O", 0.3359, 0.7049, 0.7908], ["O", 0.3259, 0.2095, 0.6673], ["N", 0.6663, 0.1487, 0.7593], ["O", 0.1493, 0.5455, 0.6193], ["O", 0.8737, 0.748, 0.893], ["Al", 0.0742, 0.5735, 0.8786], ["Ba", 0.469, 0.0681, 0.7221], ["Ba", 0.503, 0.235, 0.8711], ["Al", 0.5135, 0.3547, 0.5707], ["Al", 0.1538, 0.5109, 0.5864], ["Ba", 0.7821, 0.8647, 0.8301], ["O", 0.8415, 0.6711, 0.5769], ["Al", 0.6472, 0.0252, 0.8894], ["Ba", 0.0583, 0.6984, 0.6451], ["O", 0.6509, 0.3544, 0.8264], ["Ba", 0.2827, 0.462, 0.7816], ["Ba", 0.9225, 0.0021, 0.9023], ["Ba", 0.6247, 0.7477, 0.6459], ["O", 0.012, 0.8814, 0.8479], ["O", 0.3031, 0.0958, 0.8377], ["Al", 0.2573, 0.0286, 0.6632], ["Al", 0.349, 0.9435, 0.946], ["N", 0.425, 0.8369, 0.6202], ["Al", 0.3216, 0.881, 0.8988], ["Al", 0.1549, 0.7642, 0.7335], ["N", 0.8175, 0.9127, 0.6806], ["N", 0.6452, 0.794, 0.5821], ["Ba", 0.8831, 0.2266, 0.6115], ["N", 0.1649, 0.7686, 0.881]]}, "structure_after_r2scan": {"lattice_angstrom": [[9.567, 5.524, 0.0], [-9.567, 5.524, 0.0], [0.0, 0.0, 52.014]], "sites_fractional": [["Ga", 0.9968, 0.5022, 0.5387], ["Ga", 0.1634, 0.8338, 0.53], ["Ga", 0.9986, 0.0026, 0.544], ["Ga", 0.164, 0.3334, 0.5418], ["Ga", 0.3336, 0.6663, 0.5387], ["Ga", 0.3349, 0.1615, 0.5419], ["Ga", 0.4972, 0.5044, 0.5351], ["Ga", 0.6626, 0.8297, 0.5448], ["Ga", 0.5135, 0.0008, 0.5411], ["Ga", 0.675, 0.3383, 0.5395], ["Ga", 0.8336, 0.6707, 0.5409], ["Ga", 0.8301, 0.1638, 0.5345], ["N", 0.1644, 0.6653, 0.526], ["N", 0.3386, 0.9983, 0.5275], ["N", 0.1687, 0.1675, 0.5292], ["N", 0.3267, 0.4956, 0.5257], ["N", 0.5031, 0.8321, 0.5272], ["N", 0.5025, 0.3349, 0.5274], ["N", 0.6695, 0.671, 0.5274], ["N", 0.8281, 0.9958, 0.5282], ["N", 0.6683, 0.1722, 0.5258], ["N", 0.8351, 0.5065, 0.5268], ["N", 0.9968, 0.8355, 0.5267], ["N", 0.9979, 0.3345, 0.5272], ["Ga", 0.1669, 0.6643, 0.4884], ["Ga", 0.3376, 0.0033, 0.4892], ["Ga", 0.167, 0.167, 0.4912], ["Ga", 0.3314, 0.4986, 0.489], ["Ga", 0.5019, 0.8335, 0.4902], ["Ga", 0.5002, 0.333, 0.4898], ["Ga", 0.6681, 0.6691, 0.4899], ["Ga", 0.8318, 0.997, 0.4902], ["Ga", 0.6661, 0.1676, 0.4887], ["Ga", 0.8331, 0.5012, 0.4896], ["Ga", 0.9961, 0.8337, 0.489], ["Ga", 0.0011, 0.334, 0.4893], ["N", 0.0, 0.5, 0.4772], ["N", 0.1667, 0.8333, 0.4772], ["N", 0.0, 0.0, 0.4772], ["N", 0.1667, 0.3333, 0.4772], ["N", 0.3333, 0.6667, 0.4772], ["N", 0.3333, 0.1667, 0.4772], ["N", 0.5, 0.5, 0.4772], ["N", 0.6667, 0.8333, 0.4772], ["N", 0.5, 0.0, 0.4772], ["N", 0.6667, 0.3333, 0.4772], ["N", 0.8333, 0.6667, 0.4772], ["N", 0.8333, 0.1667, 0.4772], ["Ga", 0.0, 0.5, 0.4396], ["Ga", 0.1667, 0.8333, 0.4396], ["Ga", 0.0, 0.0, 0.4396], ["Ga", 0.1667, 0.3333, 0.4396], ["Ga", 0.3333, 0.6667, 0.4396], ["Ga", 0.3333, 0.1667, 0.4396], ["Ga", 0.5, 0.5, 0.4396], ["Ga", 0.6667, 0.8333, 0.4396], ["Ga", 0.5, 0.0, 0.4396], ["Ga", 0.6667, 0.3333, 0.4396], ["Ga", 0.8333, 0.6667, 0.4396], ["Ga", 0.8333, 0.1667, 0.4396], ["N", 0.1667, 0.6667, 0.4273], ["N", 0.3333, 1.0, 0.4273], ["N", 0.1667, 0.1667, 0.4273], ["N", 0.3333, 0.5, 0.4273], ["N", 0.5, 0.8333, 0.4273], ["N", 0.5, 0.3333, 0.4273], ["N", 0.6667, 0.6667, 0.4273], ["N", 0.8333, 1.0, 0.4273], ["N", 0.6667, 0.1667, 0.4273], ["N", 0.8333, 0.5, 0.4273], ["N", 0.0, 0.8333, 0.4273], ["N", 1.0, 0.3333, 0.4273], ["Ga", 0.1667, 0.6667, 0.3896], ["Ga", 0.3333, 1.0, 0.3896], ["Ga", 0.1667, 0.1667, 0.3896], ["Ga", 0.3333, 0.5, 0.3896], ["Ga", 0.5, 0.8333, 0.3896], ["Ga", 0.5, 0.3333, 0.3896], ["Ga", 0.6667, 0.6667, 0.3896], ["Ga", 0.8333, 1.0, 0.3896], ["Ga", 0.6667, 0.1667, 0.3896], ["Ga", 0.8333, 0.5, 0.3896], ["Ga", 0.0, 0.8333, 0.3896], ["Ga", 1.0, 0.3333, 0.3896], ["N", 0.0, 0.5, 0.3773], ["N", 0.1667, 0.8333, 0.3773], ["N", 0.0, 0.0, 0.3773], ["N", 0.1667, 0.3333, 0.3773], ["N", 0.3333, 0.6667, 0.3773], ["N", 0.3333, 0.1667, 0.3773], ["N", 0.5, 0.5, 0.3773], ["N", 0.6667, 0.8333, 0.3773], ["N", 0.5, 0.0, 0.3773], ["N", 0.6667, 0.3333, 0.3773], ["N", 0.8333, 0.6667, 0.3773], ["N", 0.8333, 0.1667, 0.3773], ["Ga", 0.0, 0.5, 0.3397], ["Ga", 0.1667, 0.8333, 0.3397], ["Ga", 0.0, 0.0, 0.3397], ["Ga", 0.1667, 0.3333, 0.3397], ["Ga", 0.3333, 0.6667, 0.3397], ["Ga", 0.3333, 0.1667, 0.3397], ["Ga", 0.5, 0.5, 0.3397], ["Ga", 0.6667, 0.8333, 0.3397], ["Ga", 0.5, 0.0, 0.3397], ["Ga", 0.6667, 0.3333, 0.3397], ["Ga", 0.8333, 0.6667, 0.3397], ["Ga", 0.8333, 0.1667, 0.3397], ["N", 0.1667, 0.6667, 0.3274], ["N", 0.3333, 1.0, 0.3274], ["N", 0.1667, 0.1667, 0.3274], ["N", 0.3333, 0.5, 0.3274], ["N", 0.5, 0.8333, 0.3274], ["N", 0.5, 0.3333, 0.3274], ["N", 0.6667, 0.6667, 0.3274], ["N", 0.8333, 1.0, 0.3274], ["N", 0.6667, 0.1667, 0.3274], ["N", 0.8333, 0.5, 0.3274], ["N", 0.0, 0.8333, 0.3274], ["N", 1.0, 0.3333, 0.3274], ["H", 0.3333, 1.0, 0.3078], ["H", 0.1667, 0.1667, 0.3078], ["H", 0.3333, 0.5, 0.3078], ["H", 0.5, 0.8333, 0.3078], ["H", 0.6667, 0.6667, 0.3078], ["H", 0.6667, 0.1667, 0.3078], ["H", 0.8333, 0.5, 0.3078], ["H", 0.0, 0.8333, 0.3078], ["H", 1.0, 0.3333, 0.3078], ["Ga", 0.9992, 0.4981, 0.9975], ["Ga", 0.1721, 0.8407, 0.9989], ["Ga", 0.9968, 0.9959, 0.0056], ["Ga", 0.1622, 0.3257, 0.9973], ["Ga", 0.3356, 0.6704, 0.0086], ["Ga", 0.3342, 0.1665, 0.0057], ["Ga", 0.5018, 0.4993, 0.9966], ["Ga", 0.6615, 0.8254, 0.9994], ["Ga", 0.5046, 0.0032, 1.0], ["Ga", 0.6693, 0.3333, 0.9984], ["Ga", 0.8294, 0.6606, 0.9987], ["Ga", 0.8313, 0.1634, 0.9993], ["N", 0.1667, 0.671, 0.0121], ["N", 0.338, 0.0018, 0.0132], ["N", 0.1649, 0.163, 0.0131], ["N", 0.3335, 0.4984, 0.0109], ["N", 0.502, 0.8379, 0.014], ["N", 0.5004, 0.3347, 0.0119], ["N", 0.6642, 0.6621, 0.0121], ["N", 0.83, 0.9942, 0.0127], ["N", 0.6671, 0.1684, 0.0125], ["N", 0.8352, 0.4986, 0.0122], ["N", 0.9997, 0.8293, 0.0115], ["N", 0.0004, 0.3303, 0.0113], ["Ga", 0.1634, 0.6664, 0.0502], ["Ga", 0.3344, 0.9989, 0.0506], ["Ga", 0.1663, 0.1676, 0.0511], ["Ga", 0.334, 0.4969, 0.0497], ["Ga", 0.5027, 0.8364, 0.0511], ["Ga", 0.5028, 0.3358, 0.0499], ["Ga", 0.6664, 0.6659, 0.0492], ["Ga", 0.8312, 0.9996, 0.0503], ["Ga", 0.667, 0.1679, 0.0496], ["Ga", 0.8336, 0.4995, 0.0492], ["Ga", 0.9991, 0.8305, 0.05], ["Ga", 0.9997, 0.3332, 0.0488], ["N", 0.0, 0.5, 0.0622], ["N", 0.1667, 0.8333, 0.0622], ["N", 0.0, 0.0, 0.0622], ["N", 0.1667, 0.3333, 0.0622], ["N", 0.3333, 0.6667, 0.0622], ["N", 0.3333, 0.1667, 0.0622], ["N", 0.5, 0.5, 0.0622], ["N", 0.6667, 0.8333, 0.0622], ["N", 0.5, 0.0, 0.0622], ["N", 0.6667, 0.3333, 0.0622], ["N", 0.8333, 0.6667, 0.0622], ["N", 0.8333, 0.1667, 0.0622], ["Ga", 0.0, 0.5, 0.0999], ["Ga", 0.1667, 0.8333, 0.0999], ["Ga", 0.0, 0.0, 0.0999], ["Ga", 0.1667, 0.3333, 0.0999], ["Ga", 0.3333, 0.6667, 0.0999], ["Ga", 0.3333, 0.1667, 0.0999], ["Ga", 0.5, 0.5, 0.0999], ["Ga", 0.6667, 0.8333, 0.0999], ["Ga", 0.5, 0.0, 0.0999], ["Ga", 0.6667, 0.3333, 0.0999], ["Ga", 0.8333, 0.6667, 0.0999], ["Ga", 0.8333, 0.1667, 0.0999], ["N", 0.1667, 0.6667, 0.1122], ["N", 0.3333, 1.0, 0.1122], ["N", 0.1667, 0.1667, 0.1122], ["N", 0.3333, 0.5, 0.1122], ["N", 0.5, 0.8333, 0.1122], ["N", 0.5, 0.3333, 0.1122], ["N", 0.6667, 0.6667, 0.1122], ["N", 0.8333, 1.0, 0.1122], ["N", 0.6667, 0.1667, 0.1122], ["N", 0.8333, 0.5, 0.1122], ["N", 0.0, 0.8333, 0.1122], ["N", 1.0, 0.3333, 0.1122], ["Ga", 0.1667, 0.6667, 0.1498], ["Ga", 0.3333, 1.0, 0.1498], ["Ga", 0.1667, 0.1667, 0.1498], ["Ga", 0.3333, 0.5, 0.1498], ["Ga", 0.5, 0.8333, 0.1498], ["Ga", 0.5, 0.3333, 0.1498], ["Ga", 0.6667, 0.6667, 0.1498], ["Ga", 0.8333, 1.0, 0.1498], ["Ga", 0.6667, 0.1667, 0.1498], ["Ga", 0.8333, 0.5, 0.1498], ["Ga", 0.0, 0.8333, 0.1498], ["Ga", 1.0, 0.3333, 0.1498], ["N", 0.0, 0.5, 0.1621], ["N", 0.1667, 0.8333, 0.1621], ["N", 0.0, 0.0, 0.1621], ["N", 0.1667, 0.3333, 0.1621], ["N", 0.3333, 0.6667, 0.1621], ["N", 0.3333, 0.1667, 0.1621], ["N", 0.5, 0.5, 0.1621], ["N", 0.6667, 0.8333, 0.1621], ["N", 0.5, 0.0, 0.1621], ["N", 0.6667, 0.3333, 0.1621], ["N", 0.8333, 0.6667, 0.1621], ["N", 0.8333, 0.1667, 0.1621], ["Ga", 0.0, 0.5, 0.1997], ["Ga", 0.1667, 0.8333, 0.1997], ["Ga", 0.0, 0.0, 0.1997], ["Ga", 0.1667, 0.3333, 0.1997], ["Ga", 0.3333, 0.6667, 0.1997], ["Ga", 0.3333, 0.1667, 0.1997], ["Ga", 0.5, 0.5, 0.1997], ["Ga", 0.6667, 0.8333, 0.1997], ["Ga", 0.5, 0.0, 0.1997], ["Ga", 0.6667, 0.3333, 0.1997], ["Ga", 0.8333, 0.6667, 0.1997], ["Ga", 0.8333, 0.1667, 0.1997], ["N", 0.1667, 0.6667, 0.212], ["N", 0.3333, 1.0, 0.212], ["N", 0.1667, 0.1667, 0.212], ["N", 0.3333, 0.5, 0.212], ["N", 0.5, 0.8333, 0.212], ["N", 0.5, 0.3333, 0.212], ["N", 0.6667, 0.6667, 0.212], ["N", 0.8333, 1.0, 0.212], ["N", 0.6667, 0.1667, 0.212], ["N", 0.8333, 0.5, 0.212], ["N", 0.0, 0.8333, 0.212], ["N", 1.0, 0.3333, 0.212], ["H", 0.3333, 1.0, 0.2316], ["H", 0.1667, 0.1667, 0.2316], ["H", 0.3333, 0.5, 0.2316], ["H", 0.5, 0.8333, 0.2316], ["H", 0.6667, 0.6667, 0.2316], ["H", 0.6667, 0.1667, 0.2316], ["H", 0.8333, 0.5, 0.2316], ["H", 0.0, 0.8333, 0.2316], ["H", 1.0, 0.3333, 0.2316], ["N", 0.9081, 0.5528, 0.8667], ["Al", 0.6558, 0.9701, 0.9513], ["Ba", 0.2579, 0.8561, 0.588], ["O", 0.2996, 0.646, 0.664], ["Al", 0.6714, 0.498, 0.95], ["O", 0.3099, 0.7909, 0.9289], ["N", 0.0535, 0.6391, 0.7597], ["Ba", 0.4784, 0.1538, 0.7965], ["O", 0.8344, 0.0034, 0.777], ["N", 0.68, 0.3594, 0.5769], ["N", 0.0066, 0.1473, 0.646], ["O", 0.9658, 0.2597, 0.7031], ["O", 0.6136, 0.6068, 0.6878], ["Al", 0.6095, 0.486, 0.8278], ["Al", 0.2156, 0.7541, 0.7793], ["Ba", 0.3592, 0.8005, 0.8346], ["Al", 0.5861, 0.9139, 0.6002], ["O", 0.1875, 0.7244, 0.7038], ["Ba", 0.814, 0.2457, 0.8445], ["Ba", 0.5735, 0.3542, 0.6547], ["N", 0.6043, 0.5206, 0.8634], ["Ba", 0.281, 0.5717, 0.9492], ["O", 0.1237, 0.2375, 0.7617], ["O", 0.1877, 0.3034, 0.9641], ["O", 0.2544, 0.9623, 0.63], ["O", 0.713, 0.9828, 0.6238], ["Ba", 0.572, 0.6935, 0.896], ["Al", 0.7565, 0.5553, 0.8831], ["O", 0.069, 0.4763, 0.9068], ["O", 0.4082, 0.559, 0.6183], ["Al", 0.6478, 0.7709, 0.703], ["Al", 0.1822, 0.4243, 0.8914], ["Al", 0.4312, 0.9842, 0.6385], ["O", 0.0273, 0.5153, 0.9637], ["Ba", 0.1799, 0.3495, 0.6751], ["O", 0.75, 0.9887, 0.8659], ["N", 0.5663, 0.0253, 0.5754], ["N", 0.9365, 0.256, 0.8001], ["N", 0.3182, 0.6453, 0.5736], ["Al", 0.3545, 0.7861, 0.6875], ["Al", 0.5578, 0.1679, 0.5922], ["Al", 0.8396, 0.8315, 0.5935], ["N", 0.1702, 0.8287, 0.807], ["O", 0.4663, 0.902, 0.8807], ["O", 0.512, 0.4855, 0.9614], ["Al", 0.942, 0.9615, 0.6552], ["Ba", 0.9734, 0.0518, 0.7244], ["Al", 0.3219, 0.6483, 0.6308], ["Ba", 0.9488, 0.3656, 0.746], ["N", 0.5182, 0.8305, 0.7053], ["O", 0.5029, 0.9941, 0.9642], ["N", 0.3826, 0.9611, 0.6734], ["Ba", 0.5596, 0.8518, 0.7573], ["N", 0.7, 0.9804, 0.9186], ["O", 0.6661, 0.3477, 0.9638], ["Ba", 0.7491, 0.0891, 0.6746], ["Ba", 0.0162, 0.6917, 0.9322], ["Ba", 0.8182, 0.2955, 0.9288], ["O", 0.6281, 0.0299, 0.8102], ["O", 0.3376, 0.4959, 0.9092], ["Al", 0.0065, 0.1469, 0.7869], ["O", 0.7434, 0.6281, 0.8094], ["O", 0.8142, 0.6487, 0.964], ["O", 0.3119, 0.8757, 0.7527], ["Ba", 0.1807, 0.1479, 0.6109], ["Ba", 0.9248, 0.545, 0.8109], ["O", 0.6774, 0.1894, 0.8865], ["Al", 0.9992, 0.7549, 0.8693], ["Ba", 0.8774, 0.7079, 0.7003], ["Ba", 0.913, 0.7958, 0.7707], ["Al", 0.4628, 0.6256, 0.5871], ["O", 0.6972, 0.4886, 0.9167], ["N", 0.3904, 0.1725, 0.5771], ["O", 0.8416, 0.5154, 0.6241], ["N", 0.5618, 0.16, 0.6265], ["O", 0.7364, 0.7802, 0.7326], ["O", 0.1763, 0.5073, 0.8618], ["Al", 0.8398, 0.5164, 0.5913], ["Ba", 0.3224, 0.2732, 0.9292], ["O", 0.1398, 0.2501, 0.8879], ["Ba", 0.219, 0.2867, 0.8375], ["O", 0.2024, 0.8999, 0.9655], ["O", 0.0704, 0.9207, 0.6687], ["O", 0.4828, 0.4904, 0.5716], ["O", 0.6117, 0.8111, 0.9664], ["Al", 0.1442, 0.9601, 0.8237], ["O", 0.1268, 0.3442, 0.5762], ["N", 0.9788, 0.9857, 0.5784], ["O", 0.3477, 0.0322, 0.9172], ["O", 0.0667, 0.8721, 0.7302], ["O", 0.996, 0.5181, 0.575], ["O", 0.8782, 0.8361, 0.6268], ["O", 0.4426, 0.4204, 0.8116], ["O", 0.0646, 0.0514, 0.8067], ["Al", 0.7608, 0.1203, 0.7865], ["O", 0.7963, 0.1206, 0.9661], ["O", 0.3272, 0.6866, 0.7886], ["O", 0.3226, 0.202, 0.6657], ["N", 0.6763, 0.1482, 0.7576], ["O", 0.1479, 0.5478, 0.6188], ["O", 0.869, 0.7429, 0.8925], ["Al", 0.0762, 0.5746, 0.878], ["Ba", 0.4697, 0.0651, 0.7227], ["Ba", 0.4897, 0.2311, 0.8706], ["Al", 0.5131, 0.3554, 0.5765], ["Al", 0.1515, 0.5083, 0.5865], ["Ba", 0.7863, 0.8741, 0.8269], ["O", 0.842, 0.6709, 0.5773], ["Al", 0.6441, 0.0169, 0.8887], ["Ba", 0.0635, 0.6885, 0.6489], ["O", 0.6468, 0.3415, 0.8264], ["Ba", 0.3354, 0.4706, 0.7739], ["Ba", 0.9316, 0.0057, 0.8977], ["Ba", 0.6279, 0.7292, 0.6456], ["O", 0.0113, 0.8827, 0.8481], ["O", 0.3023, 0.0986, 0.8364], ["Al", 0.2536, 0.0201, 0.664], ["Al", 0.3494, 0.9437, 0.9457], ["N", 0.4214, 0.8315, 0.6202], ["Al", 0.3216, 0.8751, 0.8987], ["Al", 0.1515, 0.7724, 0.7339], ["N", 0.8057, 0.8952, 0.6811], ["N", 0.6417, 0.7897, 0.5819], ["Ba", 0.8897, 0.2112, 0.6114], ["N", 0.1615, 0.7688, 0.8816]]}, "definitions": "The barrier for holes is the channel's valence edge less the insulator's, and that for electrons is the insulator's conduction edge less the channel's. By our own rule, the glass's valence edge passes over one filled level for every 20 anions, which in oxides usually puts it 0.2 to 0.7 eV under the highest, and with nitrogen can put it further. Its conduction edge passes over up to as many empty levels that are spread over fewer than ten atoms.", "run_times": ["r²SCAN and HSE06 on the channel's crystal (4 atoms): 11 s on 16 vCPUs (Intel Xeon).", "melt, quench and vibrations of the glass with PET-MAD, 6 runs (108 atoms): 1,152 to 2,392 s each on 4 vCPUs (AMD EPYC, Intel Xeon).", "r²SCAN relaxation of the glass in the DFT code, 6 runs (108 atoms): 239 to 1,113 s each on 16 vCPUs (AMD EPYC, Intel Xeon).", "levels of the glass in the DFT code, once with HSE06 and twice with dielectric-dependent PBE0, 6 runs (108 atoms): 240 to 511 s each on 16 vCPUs (AMD EPYC, Intel Xeon).", "melt and quench of the insulator on the channel with PET-MAD, 10 runs (293 atoms): 1,005 to 2,079 s each on 16 vCPUs (AMD EPYC, Intel Xeon).", "r²SCAN relaxation of the stack in the DFT code, 10 runs (383 atoms): 418 to 1,424 s each on 16 vCPUs (AMD EPYC, Intel Xeon)."]}